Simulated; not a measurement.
{"material": "Sc₃RuC₄ on InGaP₂(001)", "family": "metallic compounds on III–V and II–VI semiconductors", "design": {"semiconductor": "InGaP2", "face": "(001)", "contact": "Sc3RuC4"}, "name": "Sc₃RuC₄ on InGaP₂(001)", "semiconductor": "InGaP2", "semiconductor_face": "(001)", "contact": "Sc3RuC4", "contact_structure": "relaxed from COD 4302610", "contact_space_group": "Immm", "spin": "none, so any magnetic order is left out", "terminating_element": null, "segregated_element": null, "method": "Periodic cells of alternating semiconductor and contact, each with two interfaces and its own orientation of the contact, which takes the strain. The learned potential PET-MAD chose each cell's endings and arrangement. Our DFT code then relaxed all but the semiconductor's middle in r²SCAN (PAW, 480 eV). A barrier joins r²SCAN's Fermi level to the bulk's HSE06 band edges through the electrostatic potential in that middle, with spin–orbit coupling in the valence edge. It and the interface energy are means of the cell's two interfaces. The interface energy is against the bulk semiconductor and the strained contact, whose strain energy is the learned potential's, at the chemical potentials given, and against the pure element for any added atoms. A relaxation has settled once its forces are under 0.12 eV/Å and the next step promises under 0.03 eV, or once they are under 0.35 eV/Å and two steps have gained under 0.03 eV.", "check_against_measurements": {"summary": "This method failed its comparison with measurements on such contacts. Against 47 published barriers of cleanly laid contacts on III–V crystals, nearly all pure metals and two on an antimony-covered face, it was 0.30 eV off (root mean square), and 0.19 eV too low on average. The difference between two contacts on one crystal was 0.22 eV off, which is worse than the 0.17 eV of predicting none, though the difference between two semiconductors under one metal did beat that. These compounds, the ordered alloys and interface energies are unchecked. So these values are this method's, and aren't known to be a real contact's.", "properties": {}}, "notes": ["every interface is clean and at 0 K; the search lets the outer 3 to 4 Å of each crystal mix, which for a reactive metal can take up most or all of the contact, as that may be only 11 Å thick", "the search is short and can miss the lowest arrangement, and the barriers have no image lowering or band bending", "the k-mesh is shifted to leave out the zone's centre, so states at a band's very edge aren't sampled; a negative barrier means that the Fermi level lies in the band, and its size is rough", "VASP supplied the band edges' small steps from the k-mesh to the true extrema, and the spin–orbit shift", "InGaP₂ is an ordered crystal, which stands for the alloy with equal parts"], "caution": "Some of these results are doubtful; see the notes after them.", "electron_barrier_eV": 0.6, "hole_barrier_eV": 1.14, "hse06_band_gap_eV": 1.73, "interface_energy_J_per_m2": -0.34, "values_are": "means over the cells", "cells_without_a_result": 0, "barrier_standard_error_eV": 0.12, "barrier_standard_error_is": "from the difference between a cell's two interfaces", "chemical_potentials_against_the_elements_eV": {"In": -0.56, "Ga": -0.56, "P": -0.28, "Sc": -0.59, "Ru": -1.76, "C": -0.44}, "cells": [{"contact_face": "(001)", "contact_strains_percent": [6.2, 1.3], "area_angstrom2": 112.1, "formula": "C56Ga35In28P71Ru14Sc58", "electron_barrier_eV": 0.61, "hole_barrier_eV": 1.13, "interface_energy_J_per_m2": -0.42, "rough_electron_barriers_at_the_semiconductors_upper_and_lower_faces_from_the_field_in_its_middle_eV": [0.51, 0.7], "k_mesh": [6, 2, 1], "largest_force_eV_per_angstrom": 0.158, "relaxation_settled": false, "thickest_mixed_layer_angstrom": 1.9, "contact_atoms": 128, "contact_atoms_over_3.6_angstrom_from_the_semiconductors": 92, "structure_from_the_learned_potential": {"lattice_angstrom": [[4.002, 4.002, 0.0], [-16.008, 12.006, 0.0], [-4.493, 0.689, 41.896]], "species": ["C", "C", "C", "C", "C", "C", "C", "C", "C", "C", "C", "C", "C", "C", "Sc", "Sc", "Sc", "Sc", "Sc", "Sc", "Sc", "Sc", "Sc", "Sc", "Sc", "Sc", "Sc", "Sc", "P", "P", "P", "P", "P", "P", "P", "Ga", "Sc", "Ga", "Ga", "Ga", "Ga", "Ga", "Ga", "P", "P", "P", "P", "P", "P", "P", "In", "In", "In", "In", "In", "In", "In", "P", "P", "P", "P", "P", "P", "P", "Ga", "Ga", "Ga", "Ga", "Ga", "Ga", "Ga", "P", "P", "P", "P", "P", "P", "P", "In", "In", "In", "In", "In", "In", "In", "P", "P", "P", "P", "P", "P", "P", "Ga", "Ga", "Ga", "Ga", "Ga", "Ga", "Ga", "P", "P", "P", "P", "P", "P", "P", "In", "In", "In", "In", "In", "In", "In", "P", "P", "P", "P", "P", "P", "P", "Ga", "Ga", "Ga", "Ga", "Ga", "Ga", "Ga", "P", "P", "P", "P", "P", "P", "P", "In", "In", "In", "In", "In", "In", "In", "P", "P", "P", "P", "P", "P", "P", "Ga", "Ga", "Ga", "Ga", "Ga", "Sc", "Ga", "P", "P", "P", "P", "P", "Ga", "P", "P", "P", "Sc", "Sc", "Sc", "Sc", "Sc", "Sc", "Sc", "Sc", "Sc", "Sc", "Sc", "Sc", "Sc", "Sc", "C", "C", "C", "C", "C", "C", "C", "C", "C", "C", "C", "C", "C", "C", "Ru", "Ru", "Ru", "Ru", "Ru", "Ru", "Ru", "Sc", "Sc", "Sc", "Sc", "Sc", "Sc", "Sc", "C", "C", "C", "C", "C", "C", "C", "C", "C", "C", "C", "C", "C", "C", "Sc", "Sc", "Sc", "Sc", "Sc", "Sc", "Sc", "Sc", "Sc", "Sc", "Sc", "Sc", "Sc", "Sc", "C", "C", "C", "C", "C", "C", "C", "C", "C", "C", "C", "C", "C", "C", "Ru", "Ru", "Ru", "Ru", "Ru", "Ru", "Ru", "Sc", "Sc", "Sc", "Sc", "Sc", "Sc", "Sc"], "cartesian_positions_angstrom": [[-10.574, 11.9, -16.321], [-3.86, 9.175, -16.3], [-7.651, 6.591, -16.276], [-10.813, 10.447, -16.228], [-4.503, 4.5, -16.265], [-4.272, 5.928, -16.275], [-1.166, 3.979, -16.236], [-7.283, 9.753, -16.173], [-14.074, 12.407, -16.243], [-0.982, 5.407, -16.213], [2.309, 3.491, -16.232], [-7.03, 11.173, -16.136], [-14.23, 10.975, -16.207], [2.496, 4.914, -16.22], [-5.719, 7.837, -15.84], [-12.181, 13.77, -15.776], [0.37, 2.239, -15.68], [-3.083, 2.61, -15.662], [-9.26, 8.579, -15.56], [-2.443, 7.26, -15.588], [-8.596, 13.06, -15.462], [-11.057, 11.5, -14.235], [-7.573, 5.813, -14.101], [-4.446, 5.277, -14.098], [-1.249, 4.61, -14.005], [-6.86, 10.128, -13.964], [-14.294, 11.802, -14.017], [2.398, 4.155, -13.962], [-5.104, 7.74, -13.357], [-8.806, 11.485, -13.234], [-12.18, 13.792, -13.228], [-8.812, 7.804, -13.13], [0.283, 2.477, -13.147], [0.626, 6.154, -13.038], [-12.631, 10.172, -12.763], [-2.653, 7.252, -12.738], [-10.262, 9.567, -11.941], [0.103, 0.165, -11.62], [-3.504, 4.18, -11.59], [-12.098, 12.167, -11.478], [0.303, 4.169, -11.445], [-8.079, 11.088, -10.975], [-7.974, 8.427, -10.937], [-1.696, 7.963, -10.55], [-5.869, 7.993, -10.214], [2.218, 4.087, -10.144], [-14.038, 12.103, -10.146], [-1.682, 4.078, -10.143], [-10.153, 11.916, -10.058], [-10.146, 7.94, -9.857], [-5.992, 5.949, -8.769], [-1.932, 6.155, -8.684], [-10.052, 14.045, -8.624], [-1.95, 2.091, -8.566], [1.995, 2.076, -8.56], [-5.969, 9.762, -8.446], [-10.143, 10.017, -8.361], [-12.155, 10.005, -6.953], [-7.916, 5.976, -7.038], [-8.031, 10.003, -6.998], [0.018, 6.025, -7.054], [-3.985, 5.996, -7.127], [-12.011, 14.013, -7.036], [0.02, 2.014, -7.007], [-12.006, 12.006, -5.714], [-8.004, 8.004, -5.714], [-8.004, 12.006, -5.714], [-4.002, 4.002, -5.714], [-4.002, 8.004, -5.714], [0.0, 0.0, -5.714], [0.0, 4.002, -5.714], [-14.007, 12.006, -4.406], [-10.005, 8.004, -4.406], [-10.005, 12.006, -4.406], [-2.001, 8.004, -4.406], [-6.003, 8.004, -4.406], [2.001, 4.002, -4.406], [-2.001, 4.002, -4.406], [-10.005, 14.007, -2.857], [-6.003, 10.005, -2.857], [-10.005, 10.005, -2.857], [-2.001, 6.003, -2.857], [-6.003, 6.003, -2.857], [2.001, 2.001, -2.857], [-2.001, 2.001, -2.857], [-12.006, 10.005, -1.308], [-8.004, 6.003, -1.308], [-8.004, 10.005, -1.308], [0.0, 6.003, -1.308], [-4.002, 6.003, -1.308], [-12.006, 14.007, -1.308], [0.0, 2.001, -1.308], [-12.006, 12.006, 0.0], [-8.004, 8.004, 0.0], [-8.004, 12.006, 0.0], [-4.002, 4.002, 0.0], [-4.002, 8.004, 0.0], [0.0, 0.0, 0.0], [0.0, 4.002, 0.0], [-14.007, 12.006, 1.308], [-10.005, 8.004, 1.308], [-10.005, 12.006, 1.308], [-2.001, 8.004, 1.308], [-6.003, 8.004, 1.308], [2.001, 4.002, 1.308], [-2.001, 4.002, 1.308], [-10.005, 14.007, 2.857], [-6.003, 10.005, 2.857], [-10.005, 10.005, 2.857], [-2.001, 6.003, 2.857], [-6.003, 6.003, 2.857], [2.001, 2.001, 2.857], [-2.001, 2.001, 2.857], [-12.006, 10.005, 4.406], [-8.004, 6.003, 4.406], [-8.004, 10.005, 4.406], [0.0, 6.003, 4.406], [-4.002, 6.003, 4.406], [-12.006, 14.007, 4.406], [0.0, 2.001, 4.406], [-12.006, 12.006, 5.714], [-8.004, 8.004, 5.714], [-8.004, 12.006, 5.714], [-4.002, 4.002, 5.714], [-4.002, 8.004, 5.714], [0.0, 0.0, 5.714], [0.0, 4.002, 5.714], [-14.014, 12.053, 7.037], [-10.034, 7.99, 7.01], [-10.006, 12.068, 7.069], [-1.99, 8.01, 7.018], [-5.986, 7.933, 7.011], [1.992, 4.008, 7.059], [-1.98, 3.959, 7.028], [-6.052, 9.944, 8.496], [-1.906, 5.993, 8.49], [-10.046, 10.012, 8.527], [-9.997, 14.098, 8.615], [1.91, 2.019, 8.616], [-1.983, 1.995, 8.615], [-6.059, 5.967, 8.615], [-8.079, 9.436, 9.92], [-3.89, 5.908, 10.02], [-12.078, 14.292, 10.146], [-11.98, 10.442, 10.178], [0.014, 6.017, 10.194], [-4.082, 9.796, 10.225], [-0.058, 2.059, 10.293], [-3.781, 4.042, 11.412], [-11.746, 12.437, 11.44], [-3.857, 7.758, 11.446], [-7.672, 7.655, 11.677], [-0.093, 4.083, 11.565], [-6.955, 10.633, 11.736], [3.727, 4.107, 11.654], [-12.073, 9.068, 11.908], [-5.722, 4.381, 12.824], [-5.539, 6.617, 12.955], [-1.979, 4.218, 13.071], [1.695, 4.076, 13.145], [-11.374, 10.945, 13.373], [-14.776, 11.811, 13.415], [-5.062, 10.273, 13.558], [-8.694, 10.5, 13.616], [-9.668, 13.157, 14.223], [-0.462, 2.114, 14.168], [0.011, 6.678, 14.129], [-12.997, 13.674, 14.249], [-7.112, 8.264, 14.323], [-10.44, 8.499, 14.431], [-3.699, 7.715, 14.327], [-5.449, 5.471, 15.642], [-2.043, 4.795, 15.725], [1.443, 4.228, 15.791], [-15.124, 11.715, 15.957], [-4.908, 10.098, 16.069], [-11.746, 11.16, 16.03], [-8.43, 10.597, 16.11], [-3.92, 3.539, 16.25], [-0.48, 2.974, 16.315], [-0.133, 6.088, 16.29], [-0.686, 1.536, 16.359], [-13.073, 14.443, 16.419], [-13.223, 13.009, 16.45], [-9.849, 12.47, 16.508], [-9.674, 13.882, 16.491], [-6.988, 7.341, 16.485], [-6.839, 8.772, 16.553], [-3.352, 8.212, 16.438], [-3.582, 6.742, 16.359], [-10.296, 9.286, 16.598], [-10.481, 7.86, 16.61], [-3.86, 5.169, 17.906], [-0.203, 4.547, 17.94], [-6.944, 5.68, 18.014], [-10.128, 10.893, 18.17], [-6.706, 10.318, 18.16], [-13.374, 11.451, 18.106], [2.97, 4.044, 18.019], [-1.728, 7.092, 17.873], [-2.318, 2.616, 17.898], [-5.137, 7.755, 18.0], [-8.088, 12.881, 18.158], [-8.628, 8.266, 18.152], [-11.477, 13.508, 18.09], [1.091, 1.981, 17.998], [-3.941, 3.569, 19.463], [-0.518, 3.018, 19.534], [-3.302, 8.115, 19.534], [-10.251, 9.306, 19.684], [-6.759, 8.698, 19.594], [-9.689, 13.913, 19.65], [-13.119, 14.478, 19.582], [-3.529, 6.702, 19.513], [-0.122, 6.15, 19.473], [-6.944, 7.27, 19.564], [-9.902, 12.48, 19.662], [-10.453, 7.88, 19.677], [-13.307, 13.051, 19.603], [-0.736, 1.607, 19.553], [-5.431, 5.406, 20.276], [-2.039, 4.861, 20.221], [-4.856, 9.981, 20.291], [-11.782, 11.186, 20.418], [-8.353, 10.594, 20.398], [-15.207, 11.771, 20.324], [1.373, 4.318, 20.299], [-0.053, 6.866, 21.708], [-0.61, 2.318, 21.814], [-3.467, 7.412, 21.767], [-10.323, 8.577, 21.89], [-6.867, 7.966, 21.766], [-9.782, 13.19, 21.855], [-13.173, 13.78, 21.815], [-1.95, 5.575, 22.47], [1.47, 5.046, 22.518], [-5.38, 6.117, 22.506], [-8.229, 11.292, 22.582], [-8.756, 6.68, 22.51], [-11.665, 11.899, 22.604], [-15.066, 12.484, 22.545], [-5.556, 4.689, 22.496], [-2.169, 4.158, 22.472], [-4.974, 9.256, 22.505], [-11.881, 10.471, 22.606], [-8.413, 9.856, 22.574], [-11.274, 15.07, 22.566], [1.306, 3.621, 22.533], [-1.657, 7.118, 24.035], [-2.512, 2.643, 24.026], [-5.334, 7.696, 24.062], [-8.177, 12.918, 24.116], [-8.39, 8.219, 24.045], [-11.472, 13.504, 24.15], [1.301, 2.04, 24.078], [-3.775, 5.189, 24.041], [-0.357, 4.567, 24.047], [-7.192, 5.61, 24.073], [-10.032, 10.862, 24.123], [-6.564, 10.303, 24.048], [-13.443, 11.498, 24.149], [3.104, 4.107, 24.12]]}, "structure_relaxed_in_r2scan": {"lattice_angstrom": [[4.002, 4.002, 0.0], [-16.008, 12.006, 0.0], [-4.798, 0.576, 41.863]], "species": ["C", "C", "C", "C", "C", "C", "C", "C", "C", "C", "C", "C", "C", "C", "Sc", "Sc", "Sc", "Sc", "Sc", "Sc", "Sc", "Sc", "Sc", "Sc", "Sc", "Sc", "Sc", "Sc", "P", "P", "P", "P", "P", "P", "P", "Ga", "Sc", "Ga", "Ga", "Ga", "Ga", "Ga", "Ga", "P", "P", "P", "P", "P", "P", "P", "In", "In", "In", "In", "In", "In", "In", "P", "P", "P", "P", "P", "P", "P", "Ga", "Ga", "Ga", "Ga", "Ga", "Ga", "Ga", "P", "P", "P", "P", "P", "P", "P", "In", "In", "In", "In", "In", "In", "In", "P", "P", "P", "P", "P", "P", "P", "Ga", "Ga", "Ga", "Ga", "Ga", "Ga", "Ga", "P", "P", "P", "P", "P", "P", "P", "In", "In", "In", "In", "In", "In", "In", "P", "P", "P", "P", "P", "P", "P", "Ga", "Ga", "Ga", "Ga", "Ga", "Ga", "Ga", "P", "P", "P", "P", "P", "P", "P", "In", "In", "In", "In", "In", "In", "In", "P", "P", "P", "P", "P", "P", "P", "Ga", "Ga", "Ga", "Ga", "Ga", "Sc", "Ga", "P", "P", "P", "P", "P", "Ga", "P", "P", "P", "Sc", "Sc", "Sc", "Sc", "Sc", "Sc", "Sc", "Sc", "Sc", "Sc", "Sc", "Sc", "Sc", "Sc", "C", "C", "C", "C", "C", "C", "C", "C", "C", "C", "C", "C", "C", "C", "Ru", "Ru", "Ru", "Ru", "Ru", "Ru", "Ru", "Sc", "Sc", "Sc", "Sc", "Sc", "Sc", "Sc", "C", "C", "C", "C", "C", "C", "C", "C", "C", "C", "C", "C", "C", "C", "Sc", "Sc", "Sc", "Sc", "Sc", "Sc", "Sc", "Sc", "Sc", "Sc", "Sc", "Sc", "Sc", "Sc", "C", "C", "C", "C", "C", "C", "C", "C", "C", "C", "C", "C", "C", "C", "Ru", "Ru", "Ru", "Ru", "Ru", "Ru", "Ru", "Sc", "Sc", "Sc", "Sc", "Sc", "Sc", "Sc"], "cartesian_positions_angstrom": [[-10.489, 12.084, -16.277], [-3.735, 9.384, -16.316], [-7.536, 6.802, -16.31], [-10.747, 10.641, -16.184], [-4.343, 4.747, -16.215], [-4.13, 6.167, -16.259], [-1.125, 4.168, -16.217], [-7.187, 9.935, -16.212], [-13.991, 12.577, -16.249], [-0.86, 5.572, -16.18], [2.368, 3.655, -16.268], [-6.939, 11.346, -16.154], [-14.143, 11.163, -16.236], [2.519, 5.064, -16.245], [-5.6, 8.061, -15.865], [-12.078, 13.949, -15.771], [0.425, 2.353, -15.726], [-2.994, 2.779, -15.552], [-9.159, 8.735, -15.602], [-2.271, 7.514, -15.637], [-8.511, 13.261, -15.474], [-10.945, 11.694, -14.167], [-7.495, 6.054, -14.15], [-4.348, 5.678, -14.055], [-1.195, 4.761, -13.988], [-6.768, 10.294, -13.994], [-14.222, 12.036, -13.982], [2.466, 4.226, -13.961], [-5.142, 8.038, -13.362], [-8.68, 11.613, -13.154], [-12.107, 13.984, -13.248], [-8.779, 7.975, -13.162], [0.278, 2.397, -13.247], [0.732, 5.862, -12.863], [-12.595, 10.384, -12.78], [-2.479, 7.635, -12.852], [-10.349, 9.541, -11.966], [0.068, 0.089, -11.522], [-3.472, 4.036, -11.829], [-12.087, 12.332, -11.454], [0.31, 3.952, -11.42], [-8.147, 11.118, -10.903], [-7.996, 8.473, -10.913], [-1.641, 7.964, -10.567], [-5.88, 8.023, -10.205], [2.196, 3.998, -10.057], [-14.021, 12.11, -10.112], [-1.727, 4.01, -10.207], [-10.189, 11.959, -9.994], [-10.17, 7.945, -9.867], [-5.954, 5.931, -8.816], [-1.93, 6.11, -8.77], [-10.036, 14.076, -8.597], [-1.981, 2.073, -8.59], [1.986, 2.039, -8.486], [-5.949, 9.767, -8.435], [-10.156, 10.007, -8.367], [-12.146, 10.005, -6.929], [-7.888, 5.981, -7.035], [-8.027, 10.012, -6.996], [-0.005, 6.018, -7.06], [-3.976, 5.998, -7.132], [-11.998, 14.009, -7.001], [-0.018, 2.005, -6.986], [-12.006, 12.006, -5.714], [-8.004, 8.004, -5.714], [-8.004, 12.006, -5.714], [-4.002, 4.002, -5.714], [-4.002, 8.004, -5.714], [0.0, 0.0, -5.714], [0.0, 4.002, -5.714], [-14.007, 12.006, -4.406], [-10.005, 8.004, -4.406], [-10.005, 12.006, -4.406], [-2.001, 8.004, -4.406], [-6.003, 8.004, -4.406], [2.001, 4.002, -4.406], [-2.001, 4.002, -4.406], [-10.005, 14.007, -2.857], [-6.003, 10.005, -2.857], [-10.005, 10.005, -2.857], [-2.001, 6.003, -2.857], [-6.003, 6.003, -2.857], [2.001, 2.001, -2.857], [-2.001, 2.001, -2.857], [-12.006, 10.005, -1.308], [-8.004, 6.003, -1.308], [-8.004, 10.005, -1.308], [0.0, 6.003, -1.308], [-4.002, 6.003, -1.308], [-12.006, 14.007, -1.308], [0.0, 2.001, -1.308], [-12.006, 12.006, 0.0], [-8.004, 8.004, 0.0], [-8.004, 12.006, 0.0], [-4.002, 4.002, 0.0], [-4.002, 8.004, 0.0], [0.0, 0.0, 0.0], [0.0, 4.002, 0.0], [-14.007, 12.006, 1.308], [-10.005, 8.004, 1.308], [-10.005, 12.006, 1.308], [-2.001, 8.004, 1.308], [-6.003, 8.004, 1.308], [2.001, 4.002, 1.308], [-2.001, 4.002, 1.308], [-10.005, 14.007, 2.857], [-6.003, 10.005, 2.857], [-10.005, 10.005, 2.857], [-2.001, 6.003, 2.857], [-6.003, 6.003, 2.857], [2.001, 2.001, 2.857], [-2.001, 2.001, 2.857], [-12.006, 10.005, 4.406], [-8.004, 6.003, 4.406], [-8.004, 10.005, 4.406], [0.0, 6.003, 4.406], [-4.002, 6.003, 4.406], [-12.006, 14.007, 4.406], [0.0, 2.001, 4.406], [-12.006, 12.006, 5.714], [-8.004, 8.004, 5.714], [-8.004, 12.006, 5.714], [-4.002, 4.002, 5.714], [-4.002, 8.004, 5.714], [0.0, 0.0, 5.714], [0.0, 4.002, 5.714], [-14.018, 12.104, 7.004], [-10.027, 7.98, 6.972], [-10.014, 12.067, 7.07], [-1.988, 8.002, 7.015], [-5.976, 7.951, 6.987], [1.99, 3.995, 7.081], [-1.987, 3.97, 7.038], [-5.998, 9.969, 8.489], [-1.919, 5.998, 8.536], [-10.076, 9.972, 8.519], [-10.021, 14.162, 8.581], [1.968, 2.002, 8.699], [-2.0, 1.996, 8.646], [-6.033, 5.987, 8.589], [-8.032, 9.347, 9.779], [-3.922, 5.947, 10.055], [-12.016, 14.208, 10.228], [-11.991, 10.45, 10.111], [-0.011, 6.045, 10.25], [-4.039, 9.834, 10.15], [-0.071, 2.08, 10.326], [-3.856, 4.1, 11.476], [-11.03, 12.358, 11.366], [-3.942, 7.856, 11.432], [-7.793, 7.649, 11.658], [-0.144, 4.096, 11.619], [-7.329, 10.613, 11.764], [3.734, 4.081, 11.645], [-12.546, 8.982, 11.676], [-5.838, 4.445, 12.932], [-5.652, 6.666, 12.905], [-2.048, 4.246, 13.117], [1.614, 4.127, 13.213], [-11.796, 11.186, 13.394], [-14.88, 11.878, 13.495], [-5.317, 10.387, 13.483], [-9.023, 10.56, 13.633], [-9.91, 13.248, 14.33], [-0.639, 2.171, 14.197], [-0.182, 6.699, 14.103], [-13.18, 13.77, 14.319], [-7.34, 8.327, 14.304], [-10.729, 8.627, 14.408], [-3.903, 7.846, 14.298], [-5.644, 5.558, 15.665], [-2.26, 4.884, 15.719], [1.266, 4.304, 15.869], [-15.3, 11.798, 16.006], [-5.152, 10.186, 16.015], [-11.96, 11.252, 16.045], [-8.637, 10.672, 16.112], [-4.135, 3.62, 16.259], [-0.659, 3.061, 16.369], [-0.352, 6.189, 16.3], [-0.902, 1.645, 16.407], [-13.249, 14.538, 16.49], [-13.46, 13.119, 16.519], [-10.06, 12.552, 16.557], [-9.877, 13.968, 16.546], [-7.228, 7.429, 16.47], [-7.045, 8.852, 16.526], [-3.58, 8.312, 16.417], [-3.806, 6.856, 16.325], [-10.518, 9.379, 16.6], [-10.715, 7.965, 16.597], [-3.985, 5.231, 17.878], [-0.65, 4.679, 17.905], [-7.237, 5.796, 17.979], [-10.38, 10.977, 18.154], [-6.859, 10.385, 18.111], [-13.615, 11.557, 18.117], [2.968, 4.115, 18.021], [-1.978, 7.233, 17.875], [-2.563, 2.626, 17.924], [-5.366, 7.838, 17.979], [-8.296, 12.946, 18.156], [-8.841, 8.367, 18.122], [-11.66, 13.573, 18.114], [0.916, 2.148, 18.037], [-4.165, 3.653, 19.457], [-0.741, 3.137, 19.502], [-3.525, 8.207, 19.488], [-10.446, 9.394, 19.653], [-6.964, 8.786, 19.58], [-9.866, 13.991, 19.659], [-13.283, 14.584, 19.588], [-3.775, 6.782, 19.47], [-0.392, 6.231, 19.46], [-7.166, 7.343, 19.543], [-10.104, 12.56, 19.664], [-10.648, 7.951, 19.649], [-13.504, 13.148, 19.606], [-0.942, 1.696, 19.531], [-5.667, 5.5, 20.253], [-2.283, 4.938, 20.238], [-5.08, 10.085, 20.295], [-11.976, 11.266, 20.417], [-8.541, 10.667, 20.374], [-15.385, 11.863, 20.358], [1.173, 4.403, 20.275], [-0.295, 6.934, 21.711], [-0.84, 2.425, 21.76], [-3.688, 7.493, 21.707], [-10.524, 8.662, 21.844], [-7.051, 8.06, 21.753], [-9.978, 13.269, 21.853], [-13.383, 13.88, 21.809], [-2.212, 5.67, 22.47], [1.256, 5.136, 22.482], [-5.571, 6.201, 22.48], [-8.415, 11.394, 22.549], [-8.951, 6.773, 22.497], [-11.861, 12.004, 22.605], [-15.269, 12.578, 22.557], [-5.821, 4.774, 22.471], [-2.407, 4.232, 22.46], [-5.163, 9.337, 22.498], [-12.093, 10.566, 22.593], [-8.608, 9.94, 22.547], [-11.51, 15.15, 22.572], [1.084, 3.691, 22.504], [-2.159, 7.224, 24.04], [-2.646, 2.692, 24.012], [-5.326, 7.754, 24.071], [-8.332, 12.994, 24.086], [-8.627, 8.336, 24.02], [-11.712, 13.576, 24.157], [1.052, 2.136, 24.068], [-4.05, 5.184, 24.018], [-0.589, 4.666, 23.982], [-7.384, 5.767, 24.04], [-10.216, 10.939, 24.058], [-6.746, 10.39, 24.011], [-13.679, 11.578, 24.122], [2.903, 4.195, 24.074]]}}, {"contact_face": "(101)", "contact_strains_percent": [-1.1, -6.1], "area_angstrom2": 80.1, "formula": "C36Ga25In20P53Ru9Sc36", "electron_barrier_eV": 0.49, "hole_barrier_eV": 1.24, "interface_energy_J_per_m2": -0.42, "rough_electron_barriers_at_the_semiconductors_upper_and_lower_faces_from_the_field_in_its_middle_eV": [0.26, 0.73], "k_mesh": [4, 4, 1], "largest_force_eV_per_angstrom": 0.07, "relaxation_settled": true, "thickest_mixed_layer_angstrom": 0.0, "contact_atoms": 81, "contact_atoms_over_3.6_angstrom_from_the_semiconductors": 48, "structure_from_the_learned_potential": {"lattice_angstrom": [[4.002, 8.004, 0.0], [-8.004, 4.002, 0.0], [1.536, -2.517, 39.64]], "species": ["C", "C", "C", "C", "C", "C", "Ru", "Ru", "Ru", "C", "C", "C", "C", "C", "C", "Sc", "Sc", "Sc", "Sc", "Sc", "Sc", "Sc", "Sc", "Sc", "P", "P", "P", "P", "P", "P", "Ga", "Ga", "Ga", "Ga", "Ga", "P", "P", "P", "P", "P", "In", "In", "In", "In", "In", "P", "P", "P", "P", "P", "Ga", "Ga", "Ga", "Ga", "Ga", "P", "P", "P", "P", "P", "In", "In", "In", "In", "In", "P", "P", "P", "P", "P", "Ga", "Ga", "Ga", "Ga", "Ga", "P", "P", "P", "P", "P", "In", "In", "In", "In", "In", "P", "P", "P", "P", "P", "Ga", "Ga", "Ga", "Ga", "Ga", "P", "P", "P", "P", "P", "In", "In", "In", "In", "In", "P", "P", "P", "P", "P", "Ga", "Ga", "Ga", "Ga", "Ga", "P", "P", "P", "P", "P", "P", "P", "Sc", "Sc", "Sc", "Sc", "Sc", "Sc", "Sc", "Sc", "Sc", "C", "C", "C", "C", "C", "C", "Ru", "Ru", "Ru", "C", "C", "C", "C", "C", "C", "Sc", "Sc", "Sc", "Sc", "Sc", "Sc", "Sc", "Sc", "Sc", "C", "C", "C", "C", "C", "C", "Ru", "Ru", "Ru", "C", "C", "C", "C", "C", "C", "Sc", "Sc", "Sc", "Sc", "Sc", "Sc", "Sc", "Sc", "Sc"], "cartesian_positions_angstrom": [[-3.748, 9.506, -16.864], [1.587, 4.583, -16.842], [0.239, 4.132, -16.864], [-2.44, 3.267, -16.85], [-2.4, 9.94, -16.83], [-3.769, 2.814, -16.805], [2.423, 6.469, -16.364], [-1.571, 5.16, -16.425], [-5.552, 3.824, -16.359], [-3.365, 6.151, -15.971], [-4.726, 5.7, -15.949], [-7.383, 4.808, -15.946], [-0.705, 7.024, -15.928], [3.262, 8.326, -15.869], [0.65, 7.416, -15.764], [-0.758, 2.546, -15.581], [-4.687, 7.926, -15.57], [-0.678, 9.27, -15.43], [-3.378, 10.732, -14.775], [0.568, 5.186, -14.713], [-3.419, 4.123, -14.718], [-6.229, 5.63, -14.113], [-2.118, 6.92, -14.057], [1.931, 7.976, -13.875], [-5.03, 9.255, -13.407], [-1.952, 9.395, -13.148], [-0.376, 2.723, -13.126], [0.153, 9.929, -12.823], [-4.043, 5.788, -12.696], [-0.13, 6.284, -12.554], [-7.836, 4.012, -11.895], [-4.141, 7.944, -11.552], [-0.046, 4.236, -11.373], [-3.926, 3.907, -11.326], [0.044, 8.107, -11.163], [-6.039, 3.956, -10.217], [2.204, 8.033, -10.202], [-2.103, 8.065, -10.096], [1.956, 3.973, -10.115], [-1.98, 4.015, -10.018], [2.03, 6.016, -8.615], [-6.018, 5.956, -8.608], [-2.053, 10.04, -8.548], [-1.942, 1.976, -8.55], [-2.025, 6.064, -8.536], [0.003, 10.0, -7.05], [-4.034, 6.001, -7.02], [-4.028, 10.014, -7.0], [0.029, 1.988, -7.001], [0.02, 6.019, -7.044], [-4.002, 4.002, -5.714], [-4.002, 8.004, -5.714], [0.0, 0.0, -5.714], [0.0, 4.002, -5.714], [0.0, 8.004, -5.714], [-6.003, 4.002, -4.406], [2.001, 4.002, -4.406], [2.001, 8.004, -4.406], [-2.001, 4.002, -4.406], [-2.001, 8.004, -4.406], [-2.001, 10.005, -2.857], [-6.003, 6.003, -2.857], [2.001, 6.003, -2.857], [-2.001, 2.001, -2.857], [-2.001, 6.003, -2.857], [0.0, 10.005, -1.308], [-4.002, 6.003, -1.308], [-4.002, 10.005, -1.308], [0.0, 2.001, -1.308], [0.0, 6.003, -1.308], [-4.002, 4.002, 0.0], [-4.002, 8.004, 0.0], [0.0, 0.0, 0.0], [0.0, 4.002, 0.0], [0.0, 8.004, 0.0], [-6.003, 4.002, 1.308], [2.001, 4.002, 1.308], [2.001, 8.004, 1.308], [-2.001, 4.002, 1.308], [-2.001, 8.004, 1.308], [-2.001, 10.005, 2.857], [-6.003, 6.003, 2.857], [2.001, 6.003, 2.857], [-2.001, 2.001, 2.857], [-2.001, 6.003, 2.857], [0.0, 10.005, 4.406], [-4.002, 6.003, 4.406], [-4.002, 10.005, 4.406], [0.0, 2.001, 4.406], [0.0, 6.003, 4.406], [-4.002, 4.002, 5.714], [-4.002, 8.004, 5.714], [0.0, 0.0, 5.714], [0.0, 4.002, 5.714], [0.0, 8.004, 5.714], [-5.989, 3.976, 7.015], [1.998, 3.995, 7.059], [1.996, 7.986, 7.014], [-2.004, 3.999, 7.014], [-2.002, 8.034, 7.044], [-1.979, 6.006, 8.528], [-2.033, 1.989, 8.53], [-5.979, 5.954, 8.557], [2.0, 6.018, 8.587], [-2.009, 10.031, 8.615], [-0.021, 1.862, 10.048], [-3.951, 6.035, 10.115], [-0.026, 6.004, 10.142], [0.013, 9.967, 10.171], [-4.02, 10.058, 10.183], [0.184, 3.896, 11.214], [-3.862, 4.042, 11.343], [-3.981, 8.043, 11.419], [3.619, 7.99, 11.534], [-0.117, 7.946, 11.535], [-1.785, 3.662, 12.59], [-5.974, 7.918, 12.714], [-2.08, 8.308, 12.938], [1.716, 7.764, 13.049], [-4.957, 3.979, 13.416], [-7.119, 4.421, 13.475], [-0.932, 5.184, 13.891], [0.047, 2.748, 14.224], [-0.023, 9.397, 14.268], [-4.081, 7.786, 14.422], [1.426, 5.534, 14.778], [-2.669, 10.483, 15.017], [-2.914, 4.082, 15.084], [2.655, 8.225, 15.557], [-1.49, 6.904, 15.606], [-5.518, 5.449, 15.675], [-1.419, 2.429, 16.046], [-2.774, 1.968, 16.066], [1.204, 3.317, 16.098], [-1.408, 9.055, 16.177], [-5.458, 7.729, 16.191], [-2.788, 8.582, 16.221], [-0.592, 4.36, 16.363], [-4.599, 9.609, 16.613], [-4.583, 2.902, 16.781], [0.266, 6.204, 16.903], [1.614, 6.648, 16.933], [-3.748, 11.52, 17.016], [-6.411, 3.934, 17.061], [-2.406, 5.308, 17.027], [-3.763, 4.845, 17.071], [0.299, 8.406, 17.577], [0.235, 1.783, 17.624], [-3.753, 7.052, 17.634], [1.474, 4.542, 18.208], [-2.471, 9.843, 18.27], [-2.362, 3.244, 18.219], [2.836, 7.348, 18.878], [-5.175, 4.683, 18.912], [-1.138, 5.993, 18.847], [1.503, 9.152, 19.469], [-6.514, 6.486, 19.502], [-2.485, 7.789, 19.501], [-5.19, 6.931, 19.495], [-1.162, 8.236, 19.49], [-1.168, 1.581, 19.498], [-0.309, 10.138, 19.859], [-0.299, 3.439, 20.036], [-4.327, 8.801, 19.884], [-3.449, 4.015, 20.304], [0.546, 5.342, 20.345], [-3.47, 10.675, 20.36], [1.873, 5.791, 20.325], [-6.139, 3.11, 20.341], [-2.125, 4.459, 20.35], [0.538, 7.592, 20.932], [-7.475, 4.904, 20.935], [-3.454, 6.264, 20.928], [1.862, 3.719, 21.628], [-2.186, 9.065, 21.612], [-2.202, 2.382, 21.596], [3.092, 6.471, 22.232], [-4.881, 3.84, 22.197], [-0.851, 5.196, 22.213]]}, "structure_relaxed_in_r2scan": {"lattice_angstrom": [[4.002, 8.004, 0.0], [-8.004, 4.002, 0.0], [1.588, -2.536, 39.676]], "species": ["C", "C", "C", "C", "C", "C", "Ru", "Ru", "Ru", "C", "C", "C", "C", "C", "C", "Sc", "Sc", "Sc", "Sc", "Sc", "Sc", "Sc", "Sc", "Sc", "P", "P", "P", "P", "P", "P", "Ga", "Ga", "Ga", "Ga", "Ga", "P", "P", "P", "P", "P", "In", "In", "In", "In", "In", "P", "P", "P", "P", "P", "Ga", "Ga", "Ga", "Ga", "Ga", "P", "P", "P", "P", "P", "In", "In", "In", "In", "In", "P", "P", "P", "P", "P", "Ga", "Ga", "Ga", "Ga", "Ga", "P", "P", "P", "P", "P", "In", "In", "In", "In", "In", "P", "P", "P", "P", "P", "Ga", "Ga", "Ga", "Ga", "Ga", "P", "P", "P", "P", "P", "In", "In", "In", "In", "In", "P", "P", "P", "P", "P", "Ga", "Ga", "Ga", "Ga", "Ga", "P", "P", "P", "P", "P", "P", "P", "Sc", "Sc", "Sc", "Sc", "Sc", "Sc", "Sc", "Sc", "Sc", "C", "C", "C", "C", "C", "C", "Ru", "Ru", "Ru", "C", "C", "C", "C", "C", "C", "Sc", "Sc", "Sc", "Sc", "Sc", "Sc", "Sc", "Sc", "Sc", "C", "C", "C", "C", "C", "C", "Ru", "Ru", "Ru", "C", "C", "C", "C", "C", "C", "Sc", "Sc", "Sc", "Sc", "Sc", "Sc", "Sc", "Sc", "Sc"], "cartesian_positions_angstrom": [[-3.795, 9.524, -16.84], [1.534, 4.612, -16.84], [0.192, 4.165, -16.859], [-2.485, 3.293, -16.834], [-2.443, 9.976, -16.83], [-3.821, 2.854, -16.813], [2.37, 6.504, -16.377], [-1.622, 5.19, -16.426], [-5.605, 3.846, -16.336], [-3.422, 6.186, -15.968], [-4.775, 5.721, -15.954], [-7.431, 4.821, -15.952], [-0.748, 7.046, -15.916], [3.216, 8.351, -15.87], [0.598, 7.47, -15.852], [-0.798, 2.585, -15.568], [-4.754, 7.954, -15.541], [-0.713, 9.306, -15.423], [-3.453, 10.721, -14.804], [0.537, 5.269, -14.754], [-3.453, 4.173, -14.744], [-6.294, 5.557, -14.069], [-2.168, 6.953, -14.042], [1.906, 7.982, -13.852], [-4.973, 9.212, -13.33], [-1.977, 9.424, -13.147], [-0.345, 2.795, -13.158], [0.16, 9.949, -12.86], [-4.069, 5.795, -12.679], [-0.11, 6.34, -12.565], [-7.778, 3.896, -11.916], [-4.137, 7.936, -11.499], [-0.022, 4.263, -11.394], [-3.909, 3.9, -11.346], [0.038, 8.141, -11.155], [-6.011, 3.927, -10.216], [2.215, 8.021, -10.221], [-2.1, 8.056, -10.077], [1.944, 3.97, -10.084], [-1.961, 4.025, -10.041], [2.033, 6.028, -8.617], [-6.027, 5.934, -8.614], [-2.042, 10.026, -8.53], [-1.923, 1.967, -8.58], [-2.016, 6.054, -8.529], [0.025, 9.999, -7.049], [-4.036, 5.999, -7.02], [-4.026, 10.014, -6.99], [0.028, 1.985, -6.995], [0.026, 6.015, -7.032], [-4.002, 4.002, -5.714], [-4.002, 8.004, -5.714], [0.0, 0.0, -5.714], [0.0, 4.002, -5.714], [0.0, 8.004, -5.714], [-6.003, 4.002, -4.406], [2.001, 4.002, -4.406], [2.001, 8.004, -4.406], [-2.001, 4.002, -4.406], [-2.001, 8.004, -4.406], [-2.001, 10.005, -2.857], [-6.003, 6.003, -2.857], [2.001, 6.003, -2.857], [-2.001, 2.001, -2.857], [-2.001, 6.003, -2.857], [0.0, 10.005, -1.308], [-4.002, 6.003, -1.308], [-4.002, 10.005, -1.308], [0.0, 2.001, -1.308], [0.0, 6.003, -1.308], [-4.002, 4.002, 0.0], [-4.002, 8.004, 0.0], [0.0, 0.0, 0.0], [0.0, 4.002, 0.0], [0.0, 8.004, 0.0], [-6.003, 4.002, 1.308], [2.001, 4.002, 1.308], [2.001, 8.004, 1.308], [-2.001, 4.002, 1.308], [-2.001, 8.004, 1.308], [-2.001, 10.005, 2.857], [-6.003, 6.003, 2.857], [2.001, 6.003, 2.857], [-2.001, 2.001, 2.857], [-2.001, 6.003, 2.857], [0.0, 10.005, 4.406], [-4.002, 6.003, 4.406], [-4.002, 10.005, 4.406], [0.0, 2.001, 4.406], [0.0, 6.003, 4.406], [-4.002, 4.002, 5.714], [-4.002, 8.004, 5.714], [0.0, 0.0, 5.714], [0.0, 4.002, 5.714], [0.0, 8.004, 5.714], [-5.992, 3.976, 7.013], [1.995, 4.007, 7.05], [1.995, 7.989, 7.011], [-2.004, 3.999, 7.016], [-2.003, 8.029, 7.031], [-1.983, 6.008, 8.54], [-2.03, 1.987, 8.543], [-5.979, 5.962, 8.551], [1.994, 6.023, 8.603], [-2.013, 10.02, 8.617], [-0.008, 1.874, 10.053], [-3.963, 6.055, 10.107], [-0.031, 6.009, 10.161], [0.005, 9.961, 10.156], [-4.025, 10.052, 10.188], [0.169, 3.895, 11.253], [-3.856, 4.042, 11.329], [-3.98, 8.046, 11.446], [3.623, 7.996, 11.55], [-0.119, 7.962, 11.56], [-1.82, 3.681, 12.602], [-5.986, 7.934, 12.757], [-2.073, 8.356, 12.952], [1.736, 7.807, 13.06], [-4.934, 3.961, 13.399], [-7.087, 4.452, 13.47], [-0.925, 5.231, 13.906], [0.011, 2.76, 14.241], [0.002, 9.418, 14.266], [-4.063, 7.82, 14.434], [1.409, 5.518, 14.831], [-2.658, 10.515, 15.049], [-2.907, 4.114, 15.082], [2.644, 8.205, 15.571], [-1.473, 6.919, 15.67], [-5.5, 5.471, 15.641], [-1.421, 2.444, 16.077], [-2.76, 1.994, 16.105], [1.213, 3.336, 16.123], [-1.4, 9.078, 16.217], [-5.466, 7.748, 16.207], [-2.77, 8.604, 16.252], [-0.593, 4.388, 16.335], [-4.586, 9.622, 16.632], [-4.575, 2.94, 16.76], [0.285, 6.218, 16.977], [1.629, 6.654, 16.96], [-3.732, 11.535, 17.026], [-6.402, 3.959, 17.033], [-2.401, 5.314, 17.068], [-3.756, 4.863, 17.064], [0.3, 8.44, 17.611], [0.258, 1.797, 17.634], [-3.765, 7.077, 17.652], [1.469, 4.548, 18.26], [-2.471, 9.858, 18.301], [-2.325, 3.268, 18.274], [2.844, 7.353, 18.903], [-5.158, 4.689, 18.936], [-1.141, 6.013, 18.896], [1.514, 9.154, 19.487], [-6.507, 6.482, 19.515], [-2.482, 7.796, 19.511], [-5.17, 6.928, 19.51], [-1.148, 8.249, 19.489], [-1.147, 1.591, 19.501], [-0.305, 10.168, 19.832], [-0.292, 3.452, 20.05], [-4.317, 8.817, 19.899], [-3.446, 4.038, 20.352], [0.544, 5.36, 20.381], [-3.462, 10.69, 20.377], [1.88, 5.813, 20.362], [-6.124, 3.135, 20.357], [-2.108, 4.479, 20.387], [0.54, 7.609, 20.954], [-7.473, 4.917, 20.954], [-3.444, 6.275, 20.954], [1.877, 3.732, 21.606], [-2.149, 9.069, 21.597], [-2.227, 2.38, 21.597], [3.116, 6.481, 22.249], [-4.872, 3.828, 22.218], [-0.849, 5.19, 22.253]]}}, {"contact_face": "(001)", "contact_strains_percent": [6.9, 0.7], "area_angstrom2": 96.1, "formula": "C48Ga27In24P53Ru12Sc51", "electron_barrier_eV": 0.68, "hole_barrier_eV": 1.05, "interface_energy_J_per_m2": -0.2, "rough_electron_barriers_at_the_semiconductors_upper_and_lower_faces_from_the_field_in_its_middle_eV": [0.44, 0.93], "depth_of_the_deepest_atom_whose_bonding_differs_from_the_bulks_angstrom": 4.9, "k_mesh": [6, 2, 1], "largest_force_eV_per_angstrom": 0.115, "relaxation_settled": true, "thickest_mixed_layer_angstrom": 2.3, "contact_atoms": 111, "contact_atoms_over_3.6_angstrom_from_the_semiconductors": 77, "structure_from_the_learned_potential": {"lattice_angstrom": [[4.002, 4.002, 0.0], [-12.006, 12.006, 0.0], [-1.119, -1.254, 39.547]], "species": ["C", "C", "C", "C", "C", "C", "C", "C", "C", "C", "C", "C", "Sc", "Sc", "Sc", "Sc", "Sc", "Sc", "Sc", "Sc", "Sc", "Sc", "Sc", "Sc", "P", "P", "P", "P", "P", "P", "Ga", "Ga", "Sc", "Sc", "In", "In", "In", "In", "Ga", "In", "In", "P", "P", "P", "P", "P", "P", "Ga", "Ga", "Ga", "Ga", "Ga", "Ga", "P", "P", "P", "P", "P", "P", "In", "In", "In", "In", "In", "In", "P", "P", "P", "P", "P", "P", "Ga", "Ga", "Ga", "Ga", "Ga", "Ga", "P", "P", "P", "P", "P", "P", "In", "In", "In", "In", "In", "In", "P", "P", "P", "P", "P", "P", "Ga", "Ga", "Ga", "Ga", "Ga", "Ga", "P", "P", "P", "P", "P", "P", "In", "In", "In", "In", "In", "In", "P", "P", "P", "P", "P", "P", "Ga", "Ga", "Ga", "Ga", "Ga", "Ga", "Sc", "P", "P", "P", "P", "P", "Sc", "Sc", "Sc", "Sc", "Sc", "Sc", "Sc", "Sc", "Sc", "Sc", "Sc", "Sc", "C", "C", "C", "C", "C", "C", "C", "C", "C", "C", "C", "C", "Ru", "Ru", "Ru", "Ru", "Ru", "Ru", "Sc", "Sc", "Sc", "Sc", "Sc", "Sc", "C", "C", "C", "C", "C", "C", "C", "C", "C", "C", "C", "C", "Sc", "Sc", "Sc", "Sc", "Sc", "Sc", "Sc", "Sc", "Sc", "Sc", "Sc", "Sc", "C", "C", "C", "C", "C", "C", "C", "C", "C", "C", "C", "C", "Ru", "Ru", "Ru", "Ru", "Ru", "Ru", "Sc", "Sc", "Sc", "Sc", "Sc", "Sc"], "cartesian_positions_angstrom": [[-3.886, 5.745, -14.228], [-3.589, 7.179, -14.263], [-0.539, 4.963, -14.155], [-1.22, 0.215, -14.239], [-6.275, 12.44, -14.179], [-9.853, 11.619, -14.189], [-6.515, 11.028, -14.168], [-0.246, 6.378, -14.136], [-9.66, 13.03, -14.189], [-0.945, 1.628, -14.194], [-6.93, 7.844, -14.197], [-7.178, 6.425, -14.159], [-7.766, 14.287, -13.706], [-8.414, 9.763, -13.631], [-5.045, 9.194, -13.687], [0.867, 2.921, -13.614], [-2.434, 3.708, -13.489], [-1.696, 8.392, -13.41], [-4.031, 6.607, -12.159], [-0.186, 5.548, -11.962], [-0.958, 0.755, -12.044], [-6.429, 11.784, -11.936], [-9.722, 12.197, -11.881], [-7.175, 7.373, -11.988], [-7.821, 14.118, -11.193], [-3.914, 4.12, -11.206], [-4.835, 9.36, -11.131], [-8.379, 9.727, -11.024], [-1.344, 3.233, -11.081], [-2.003, 7.133, -10.843], [0.991, 2.505, -10.959], [-5.841, 5.548, -10.482], [-3.771, 8.173, -8.955], [-2.468, 5.126, -9.351], [-6.577, 9.31, -8.929], [-10.199, 10.434, -8.828], [-10.124, 13.333, -8.618], [-2.15, 2.695, -7.854], [-6.105, 6.54, -8.219], [1.929, 4.279, -9.301], [-1.0, 7.353, -8.018], [-4.114, 10.014, -7.095], [-8.172, 9.991, -7.082], [-0.31, 4.81, -7.909], [-3.969, 6.137, -7.162], [-8.1, 13.973, -7.109], [0.028, 1.91, -6.892], [-8.004, 8.004, -5.714], [-8.004, 12.006, -5.714], [-4.002, 4.002, -5.714], [-4.002, 8.004, -5.714], [0.0, 0.0, -5.714], [0.0, 4.002, -5.714], [-6.003, 12.006, -4.406], [-10.005, 12.006, -4.406], [-2.001, 8.004, -4.406], [-6.003, 8.004, -4.406], [2.001, 4.002, -4.406], [-2.001, 4.002, -4.406], [-6.003, 10.005, -2.857], [-10.005, 10.005, -2.857], [-2.001, 6.003, -2.857], [-6.003, 6.003, -2.857], [-10.005, 14.007, -2.857], [-2.001, 2.001, -2.857], [-4.002, 10.005, -1.308], [-8.004, 10.005, -1.308], [0.0, 6.003, -1.308], [-4.002, 6.003, -1.308], [-8.004, 14.007, -1.308], [0.0, 2.001, -1.308], [-8.004, 8.004, 0.0], [-8.004, 12.006, 0.0], [-4.002, 4.002, 0.0], [-4.002, 8.004, 0.0], [0.0, 0.0, 0.0], [0.0, 4.002, 0.0], [-6.003, 12.006, 1.308], [-10.005, 12.006, 1.308], [-2.001, 8.004, 1.308], [-6.003, 8.004, 1.308], [2.001, 4.002, 1.308], [-2.001, 4.002, 1.308], [-6.003, 10.005, 2.857], [-10.005, 10.005, 2.857], [-2.001, 6.003, 2.857], [-6.003, 6.003, 2.857], [-10.005, 14.007, 2.857], [-2.001, 2.001, 2.857], [-4.002, 10.005, 4.406], [-8.004, 10.005, 4.406], [0.0, 6.003, 4.406], [-4.002, 6.003, 4.406], [-8.004, 14.007, 4.406], [0.0, 2.001, 4.406], [-8.004, 8.004, 5.714], [-8.004, 12.006, 5.714], [-4.002, 4.002, 5.714], [-4.002, 8.004, 5.714], [0.0, 0.0, 5.714], [0.0, 4.002, 5.714], [-6.015, 12.059, 7.032], [-10.017, 11.956, 7.052], [-1.994, 7.963, 6.971], [-5.995, 8.039, 7.018], [1.993, 3.99, 7.041], [-1.982, 4.004, 7.051], [-2.04, 9.973, 8.446], [-1.9, 6.039, 8.576], [-10.004, 13.969, 8.559], [-1.974, 1.992, 8.575], [-6.057, 10.065, 8.565], [-6.033, 13.996, 8.699], [-3.99, 5.788, 9.95], [-3.997, 10.092, 9.976], [-0.001, 1.914, 10.188], [-8.11, 13.834, 10.209], [0.076, 5.974, 10.219], [-7.977, 10.034, 10.267], [-8.117, 15.839, 11.397], [-3.711, 4.036, 11.436], [0.076, 3.946, 11.429], [-7.508, 8.054, 11.479], [-4.872, 7.014, 11.726], [-7.844, 11.836, 11.854], [-3.839, 9.516, 12.374], [-1.747, 4.22, 12.95], [1.926, 3.896, 12.967], [-10.427, 11.594, 13.023], [-1.305, 8.773, 13.1], [-6.168, 10.085, 13.336], [-5.495, 12.46, 13.853], [-0.164, 1.787, 13.91], [-8.791, 13.465, 13.911], [0.396, 6.424, 13.967], [-2.918, 6.843, 14.021], [-6.12, 7.67, 14.039], [-4.311, 9.757, 15.545], [-7.464, 10.523, 15.548], [-1.563, 4.368, 15.586], [-10.742, 11.239, 15.564], [1.812, 3.837, 15.604], [-4.984, 5.001, 15.669], [-8.883, 12.512, 16.052], [-0.068, 2.519, 16.083], [-0.274, 1.081, 16.081], [0.538, 7.128, 16.122], [-5.342, 13.233, 16.07], [0.336, 5.686, 16.116], [-5.626, 11.826, 16.087], [-2.806, 7.718, 16.153], [-8.682, 13.949, 16.11], [-3.043, 6.284, 16.192], [-6.364, 6.993, 16.223], [-6.074, 8.403, 16.219], [-3.129, 4.712, 17.77], [0.067, 4.121, 17.738], [-2.671, 9.432, 17.768], [-9.164, 10.839, 17.705], [-5.836, 10.103, 17.722], [-8.432, 15.474, 17.723], [-1.211, 6.757, 17.736], [-1.864, 2.079, 17.707], [-4.553, 7.38, 17.756], [-7.159, 12.824, 17.675], [-7.879, 8.134, 17.719], [-10.498, 13.506, 17.682], [-2.989, 6.373, 19.304], [0.351, 5.714, 19.298], [-6.348, 7.073, 19.302], [-8.962, 12.433, 19.256], [-5.66, 11.754, 19.243], [-0.295, 1.077, 19.253], [0.595, 7.127, 19.298], [-0.073, 2.496, 19.259], [-2.755, 7.794, 19.296], [-5.401, 13.183, 19.245], [-6.092, 8.492, 19.297], [-8.722, 13.848, 19.266], [-4.887, 5.107, 20.017], [-1.538, 4.433, 20.048], [-4.216, 9.786, 20.031], [-10.843, 11.123, 19.997], [-7.524, 10.462, 19.994], [1.812, 3.771, 19.996], [0.459, 6.433, 21.532], [-0.23, 1.775, 21.477], [-2.832, 7.1, 21.515], [-5.517, 12.461, 21.446], [-6.167, 7.778, 21.526], [-8.875, 13.123, 21.493], [-1.412, 5.148, 22.261], [1.9, 4.472, 22.22], [-4.714, 5.83, 22.237], [-7.4, 11.174, 22.202], [-4.063, 10.517, 22.226], [-10.762, 11.819, 22.207], [-0.961, 8.415, 22.247], [-1.658, 3.721, 22.258], [-4.285, 9.089, 22.242], [-6.982, 14.392, 22.206], [-7.649, 9.753, 22.21], [1.65, 3.053, 22.211], [-1.244, 6.824, 23.836], [-1.844, 2.074, 23.795], [-4.339, 7.454, 23.785], [-7.066, 12.752, 23.733], [-7.959, 8.182, 23.742], [-10.692, 13.45, 23.735], [-3.175, 4.772, 23.83], [0.122, 4.118, 23.822], [-2.513, 9.521, 23.806], [-9.193, 10.818, 23.746], [-5.849, 10.12, 23.762], [-8.552, 15.382, 23.754]]}, "structure_relaxed_in_r2scan": {"lattice_angstrom": [[4.002, 4.002, 0.0], [-12.006, 12.006, 0.0], [-1.23, -1.284, 39.429]], "species": ["C", "C", "C", "C", "C", "C", "C", "C", "C", "C", "C", "C", "Sc", "Sc", "Sc", "Sc", "Sc", "Sc", "Sc", "Sc", "Sc", "Sc", "Sc", "Sc", "P", "P", "P", "P", "P", "P", "Ga", "Ga", "Sc", "Sc", "In", "In", "In", "In", "Ga", "In", "In", "P", "P", "P", "P", "P", "P", "Ga", "Ga", "Ga", "Ga", "Ga", "Ga", "P", "P", "P", "P", "P", "P", "In", "In", "In", "In", "In", "In", "P", "P", "P", "P", "P", "P", "Ga", "Ga", "Ga", "Ga", "Ga", "Ga", "P", "P", "P", "P", "P", "P", "In", "In", "In", "In", "In", "In", "P", "P", "P", "P", "P", "P", "Ga", "Ga", "Ga", "Ga", "Ga", "Ga", "P", "P", "P", "P", "P", "P", "In", "In", "In", "In", "In", "In", "P", "P", "P", "P", "P", "P", "Ga", "Ga", "Ga", "Ga", "Ga", "Ga", "Sc", "P", "P", "P", "P", "P", "Sc", "Sc", "Sc", "Sc", "Sc", "Sc", "Sc", "Sc", "Sc", "Sc", "Sc", "Sc", "C", "C", "C", "C", "C", "C", "C", "C", "C", "C", "C", "C", "Ru", "Ru", "Ru", "Ru", "Ru", "Ru", "Sc", "Sc", "Sc", "Sc", "Sc", "Sc", "C", "C", "C", "C", "C", "C", "C", "C", "C", "C", "C", "C", "Sc", "Sc", "Sc", "Sc", "Sc", "Sc", "Sc", "Sc", "Sc", "Sc", "Sc", "Sc", "C", "C", "C", "C", "C", "C", "C", "C", "C", "C", "C", "C", "Ru", "Ru", "Ru", "Ru", "Ru", "Ru", "Sc", "Sc", "Sc", "Sc", "Sc", "Sc"], "cartesian_positions_angstrom": [[-3.838, 5.799, -14.21], [-3.55, 7.233, -14.245], [-0.454, 4.994, -14.158], [-1.128, 0.291, -14.226], [-6.185, 12.486, -14.187], [-9.78, 11.683, -14.192], [-6.441, 11.077, -14.187], [-0.157, 6.398, -14.135], [-9.539, 13.09, -14.183], [-0.86, 1.702, -14.188], [-6.844, 7.899, -14.221], [-7.134, 6.49, -14.165], [-7.674, 14.366, -13.675], [-8.341, 9.814, -13.687], [-4.962, 9.216, -13.69], [0.971, 2.994, -13.652], [-2.35, 3.74, -13.499], [-1.614, 8.423, -13.477], [-3.954, 6.637, -12.145], [-0.139, 5.619, -11.952], [-0.884, 0.84, -12.034], [-6.36, 11.809, -11.958], [-9.633, 12.283, -11.933], [-7.117, 7.436, -12.034], [-7.784, 14.138, -11.148], [-3.93, 4.161, -11.245], [-4.794, 9.443, -11.125], [-8.348, 9.734, -11.098], [-1.379, 3.215, -11.04], [-1.962, 7.177, -10.772], [1.048, 2.627, -10.986], [-5.906, 5.588, -10.54], [-3.704, 8.158, -8.933], [-2.41, 5.094, -9.386], [-6.538, 9.2, -8.916], [-10.183, 10.514, -8.802], [-10.116, 13.383, -8.652], [-2.11, 2.768, -7.828], [-6.063, 6.462, -8.184], [2.086, 4.309, -9.234], [-0.978, 7.336, -7.997], [-4.115, 10.028, -7.096], [-8.151, 9.996, -7.103], [-0.194, 4.833, -7.923], [-3.95, 6.151, -7.163], [-8.085, 13.98, -7.091], [0.057, 1.909, -6.878], [-8.004, 8.004, -5.714], [-8.004, 12.006, -5.714], [-4.002, 4.002, -5.714], [-4.002, 8.004, -5.714], [0.0, 0.0, -5.714], [0.0, 4.002, -5.714], [-6.003, 12.006, -4.406], [-10.005, 12.006, -4.406], [-2.001, 8.004, -4.406], [-6.003, 8.004, -4.406], [2.001, 4.002, -4.406], [-2.001, 4.002, -4.406], [-6.003, 10.005, -2.857], [-10.005, 10.005, -2.857], [-2.001, 6.003, -2.857], [-6.003, 6.003, -2.857], [-10.005, 14.007, -2.857], [-2.001, 2.001, -2.857], [-4.002, 10.005, -1.308], [-8.004, 10.005, -1.308], [0.0, 6.003, -1.308], [-4.002, 6.003, -1.308], [-8.004, 14.007, -1.308], [0.0, 2.001, -1.308], [-8.004, 8.004, 0.0], [-8.004, 12.006, 0.0], [-4.002, 4.002, 0.0], [-4.002, 8.004, 0.0], [0.0, 0.0, 0.0], [0.0, 4.002, 0.0], [-6.003, 12.006, 1.308], [-10.005, 12.006, 1.308], [-2.001, 8.004, 1.308], [-6.003, 8.004, 1.308], [2.001, 4.002, 1.308], [-2.001, 4.002, 1.308], [-6.003, 10.005, 2.857], [-10.005, 10.005, 2.857], [-2.001, 6.003, 2.857], [-6.003, 6.003, 2.857], [-10.005, 14.007, 2.857], [-2.001, 2.001, 2.857], [-4.002, 10.005, 4.406], [-8.004, 10.005, 4.406], [0.0, 6.003, 4.406], [-4.002, 6.003, 4.406], [-8.004, 14.007, 4.406], [0.0, 2.001, 4.406], [-8.004, 8.004, 5.714], [-8.004, 12.006, 5.714], [-4.002, 4.002, 5.714], [-4.002, 8.004, 5.714], [0.0, 0.0, 5.714], [0.0, 4.002, 5.714], [-6.016, 12.058, 7.021], [-10.018, 11.969, 7.06], [-1.991, 7.971, 6.965], [-5.996, 8.041, 7.016], [1.993, 3.982, 7.058], [-1.982, 4.011, 7.052], [-2.029, 9.971, 8.455], [-1.882, 6.049, 8.571], [-10.0, 13.963, 8.605], [-1.983, 1.997, 8.589], [-6.064, 10.067, 8.555], [-6.015, 13.992, 8.692], [-3.967, 5.846, 9.938], [-4.003, 10.122, 9.948], [-0.021, 1.942, 10.208], [-8.065, 13.86, 10.227], [0.064, 5.988, 10.237], [-7.978, 10.061, 10.246], [-8.125, 15.864, 11.413], [-3.734, 4.083, 11.415], [0.058, 3.968, 11.465], [-7.507, 8.104, 11.462], [-4.838, 7.102, 11.692], [-7.834, 11.835, 11.842], [-3.797, 9.585, 12.343], [-1.767, 4.213, 12.973], [1.913, 3.895, 12.973], [-10.456, 11.625, 13.036], [-1.318, 8.845, 13.067], [-6.109, 10.119, 13.272], [-5.542, 12.477, 13.885], [-0.235, 1.842, 13.886], [-8.847, 13.496, 13.867], [0.367, 6.42, 13.952], [-2.865, 6.9, 13.982], [-6.109, 7.695, 13.989], [-4.346, 9.822, 15.543], [-7.501, 10.52, 15.507], [-1.604, 4.424, 15.581], [-10.789, 11.25, 15.553], [1.778, 3.863, 15.578], [-5.002, 5.06, 15.62], [-8.936, 12.533, 16.025], [-0.07, 2.54, 16.068], [-0.338, 1.12, 16.069], [0.541, 7.159, 16.106], [-5.394, 13.275, 16.063], [0.29, 5.725, 16.099], [-5.671, 11.855, 16.059], [-2.814, 7.757, 16.099], [-8.707, 13.957, 16.073], [-3.078, 6.334, 16.137], [-6.371, 7.031, 16.161], [-6.098, 8.449, 16.142], [-3.261, 4.767, 17.687], [0.106, 4.135, 17.652], [-2.616, 9.438, 17.681], [-9.133, 10.853, 17.63], [-5.924, 10.158, 17.644], [-8.546, 15.518, 17.635], [-1.248, 6.765, 17.671], [-1.895, 2.139, 17.653], [-4.574, 7.434, 17.674], [-7.186, 12.88, 17.618], [-7.899, 8.146, 17.64], [-10.538, 13.511, 17.633], [-3.032, 6.388, 19.219], [0.305, 5.728, 19.205], [-6.369, 7.097, 19.203], [-8.994, 12.459, 19.157], [-5.682, 11.794, 19.17], [-0.354, 1.099, 19.183], [0.566, 7.158, 19.213], [-0.095, 2.532, 19.19], [-2.775, 7.829, 19.211], [-5.409, 13.226, 19.169], [-6.107, 8.53, 19.187], [-8.752, 13.899, 19.168], [-4.906, 5.123, 19.954], [-1.574, 4.46, 19.96], [-4.228, 9.819, 19.937], [-10.88, 11.163, 19.909], [-7.549, 10.508, 19.924], [1.776, 3.802, 19.936], [0.43, 6.451, 21.423], [-0.24, 1.8, 21.401], [-2.885, 7.129, 21.419], [-5.548, 12.502, 21.378], [-6.209, 7.822, 21.401], [-8.895, 13.161, 21.371], [-1.436, 5.175, 22.168], [1.881, 4.512, 22.142], [-4.746, 5.849, 22.148], [-7.423, 11.221, 22.112], [-4.087, 10.562, 22.115], [-10.766, 11.855, 22.107], [-1.011, 8.425, 22.168], [-1.71, 3.749, 22.163], [-4.335, 9.12, 22.127], [-7.017, 14.422, 22.102], [-7.68, 9.785, 22.11], [1.638, 3.076, 22.126], [-1.217, 6.815, 23.735], [-1.947, 2.115, 23.696], [-4.511, 7.508, 23.67], [-7.231, 12.815, 23.651], [-7.866, 8.176, 23.648], [-10.586, 13.452, 23.648], [-3.223, 4.812, 23.738], [0.097, 4.112, 23.7], [-2.561, 9.506, 23.683], [-9.221, 10.814, 23.637], [-5.879, 10.183, 23.643], [-8.562, 15.449, 23.652]]}}], "notes_on_the_results": {"notes": ["in cells 1 and 2 the two interfaces together are rich in the semiconductor's anions, as the search could choose among a face's endings and add atoms; a real contact with fewer to draw on could have another barrier", "the relaxation of cell 1 stopped before it had settled, so those values aren't a fully relaxed interface's", "the chemical potentials given are in the middle of the range that the two crystals allow; the search could add or remove atoms at those, as if from a reservoir, and the interface energy includes what that gained; had the two crystals been their only source, with pure elements left over, the same cells would give about 1.3 J/m², or less if those elements reacted in turn", "in 2 of its 3 cells the two crystals have mixed, so the interface isn't abrupt: the barrier there is that of the mixed layer found, and not of the contact's own crystal and face, and the interface energy includes the heat of that reaction, as far as this thin cell and short search let it go"]}, "run_times": ["structure search with the learned potential PET-MAD, 3 runs (179 to 262 atoms): 1,181 to 1,842 s each on 16 vCPUs (AMD EPYC).", "r²SCAN relaxation in our DFT code (262 atoms): 1,150 s on 60 vCPUs (AMD EPYC).", "r²SCAN single point in our DFT code (262 atoms): 926 s on 60 vCPUs (AMD EPYC).", "r²SCAN relaxation in our DFT code, 2 runs (179 to 215 atoms): 507 to 851 s each on 16 vCPUs (AMD EPYC, Intel Xeon).", "r²SCAN single point in our DFT code (179 atoms): 376 s on 16 vCPUs (AMD EPYC).", "r²SCAN single point in our DFT code (215 atoms): 355 s on 60 vCPUs (AMD EPYC)."]}